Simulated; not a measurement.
{"fragment": "CH3CH2OH", "formula": "C2H6O", "covered_by": "hfac*, 3 in the cell, or 1.9 a nm²", "abbreviations": {"hfac": "hexafluoroacetylacetonate, C5HO2F6"}, "face": "Ir(111)", "about": "Part of a network of reactions for the thermal atomic layer deposition of Ir on itself. The slab was cut from the crystal at rev-vdW-DF2's lattice (a = 3.859 Å), and is 11.1 Å thick, with its lowest 67% of atoms held. In rev-vdW-DF2's tests of this slab with Cl, CO and an adatom, a finer k-mesh than the energies' moved an energy of adsorption by up to 0.02 eV (1.0%), a wider cell (where the site was the same) by 0.05 eV (2.3%), and more held layers by 0.06 eV (2.9%), where the percentages are of those energies' mean size.", "method": "Plane-wave PAW DFT in our DFT code. rev-vdW-DF2 made the structures and vibrations, from starts that learned potentials proposed, and r²SCAN+rVV10, optB88-vdW and RPBE are single points on those structures. optB88-vdW is close kin to rev-vdW-DF2, so their agreement shows little. RPBE has no dispersion, so it binds large fragments too weakly, to the slab and to each other. A star marks what is adsorbed. Energies are electronic, with no zero-point energy unless they say so. PET-MAD ran with D3 dispersion. The slab is Ir150, with its lowest 100 atoms held, in a cell of 1.61 nm² by 30 Å, with a dipole correction. Its k-mesh is 2×2 shifted for structures and 3×3 shifted for energies, which are extrapolated from a Gaussian smearing of 0.2 eV. Each energy had a search for lower electronic states. rev-vdW-DF2's also tested for a magnet, and the other methods have spin only where it found one. In a bond or a structure the slab's atoms are marked (s) and the layer's (l), and z is from the slab's highest atom under the layer alone. Atoms count as bonded within 1.22 times the sum of their covalent radii plus 0.1 Å, and hollows of different stacking aren't told apart. Wavenumbers are with the slab held still, so by the reduced mass the stretch of a bond to one of its atoms is too low, by up to about half where that atom is much the lighter. The layer is held still too, so the stretch of a heavy atom's bond to one of its light atoms can be several times too low. The layer's copies are spectators, and whatever the equation names is added to them. Every structure has that same count, which stay whole on the slab but are arranged anew, and its energy is taken against the layer alone, as its own search arranged it, which needn't be the lowest way. What is added can squeeze the spectators into the rest of a small cell, which can cost more than on a wide face at this coverage. Only a metal atom that is added, bare or in a complex, may bond to spectators, and not if one of its ligands is their like. Any other bond to one counts as another species, and so as another step. Whether such a layer would form, or last at a process's temperature, isn't tested here.", "the_layer_alone_in_rev-vdW-DF2": {"copies_by_their_bonds": {"C to 1 Ir (×2); O to 1 Ir (×2)": 3}}, "known_errors": ["Against 9 binding energies of H, O and small molecules on Ru, Rh and Ir, derived from measurements, the mean absolute error was 0.33 eV (29% of the mean size) in rev-vdW-DF2, 0.49 (43%) in r²SCAN+rVV10, 0.33 (29%) in optB88-vdW and 0.29 (25%) in RPBE. In rev-vdW-DF2, all of them were too strong. RPBE's error is mostly that of NH₃ and two alkanes, which it binds too weakly or not at all. In rev-vdW-DF2, 7 differences between them of over 0.2 eV (0.61 on average) were 25% off, and 100% had the right sign. So rev-vdW-DF2 missed our pass mark (0.2 eV and 25%, with differences under 50% off and 85% right in sign). Trends between faces are barely tested. No measured case had a halogen, a precursor or a large ligand, or was on Mo or a compound.", "That check is of clean faces. Among spectators only two values were checked, water's binding among O on Ru and CO's barrier to burning among O on Rh (with 0.44 of a layer, against the measured 0.5), and the mean absolute error was 0.18 eV (20% of the mean size) in rev-vdW-DF2, 0.33 (37%) in r²SCAN+rVV10, 0.18 (21%) in optB88-vdW and 0.27 (30%) in RPBE. These are too few for a pass.", "A lower arrangement may exist. A fragment that is no step's reactant has seldom had such a start.", "Of 161 random states and tops on covered faces, a search twice as long from another seed found one lower by over 0.1 eV for 29 (18%), by 1.12 eV at most, and only a higher one for 25. It found one for 1 of the 2 that had none.", "In 14 random cases with no spin in the narrower cells, VASP's r²SCAN+rVV10 gave the saddles' heights over their two ends within 0.008 eV of this program's on average (1.0% of their mean size), and 0.04 eV at worst."], "search": "The learned potential PET-MAD relaxed 73 starts, and then 32 changes to the lowest. Another learned potential relaxed the lowest again. DFT relaxed 2 of the proposed structures.", "reaction": "CH3CH2OH(g) → CH3CH2OH*", "its_energy_eV": {"covered": {"rev-vdW-DF2": -1.1, "r²SCAN+rVV10": -1.44, "optB88-vdW": -1.21, "RPBE": 0.43, "range": "1.87 eV, 179% of their mean size (0.34 eV without RPBE)", "signs": "differ, but only by RPBE's"}, "clean": {"rev-vdW-DF2": -0.79, "r²SCAN+rVV10": -1.0, "optB88-vdW": -0.83, "RPBE": 0.04}}, "rise_from_the_clean_face_eV": {"rev-vdW-DF2": -0.31, "r²SCAN+rVV10": -0.44, "optB88-vdW": -0.39, "RPBE": 0.4, "range": "0.84 eV, 218% of their mean size (0.13 eV without RPBE)", "signs": "differ, but only by RPBE's"}, "in_rev-vdW-DF2": {"bonded": "O to 1 Ir", "bonded_on_the_clean_face": "O to 1 Ir", "bonds_to_the_slab_Å": {"O8–Ir(s)": [2.17]}, "own_bonds_Å": {"C1–H2": 1.11, "C1–H3": 1.1, "C1–H4": 1.1, "C1–C5": 1.51, "C5–H6": 1.1, "C5–H7": 1.1, "C5–O8": 1.47, "O8–H9": 1.0}, "bader_charge_e": 0.19, "bader_charges_e": {"C1": 0.03, "H2": 0.0, "H3": 0.03, "H4": 0.03, "C5": 0.42, "H6": 0.04, "H7": 0.04, "O8": -1.04, "H9": 0.62}, "work_function_eV": {"the_layer_alone": 6.14, "with_it": 5.74}, "wavenumbers_cm-1": "81 85 107 159 190 245 345 431 722 778 832 990 1059 1117 1256 1289 1346 1369 1409 1416 1437 2847 2948 2983 3004 3039 3219", "to_the_nearest_spectators_Å": ["H9–O(l) 1.78", "H6–F(l) 2.34", "H4–F(l) 2.62"], "structure_Å": "C1 0.00 0.00 3.35; H2 -0.38 -0.49 2.43; H3 0.28 -0.81 4.04; H4 -0.81 0.59 3.79; C5 1.21 0.84 3.05; H6 2.02 0.25 2.60; H7 1.60 1.35 3.95; O8 0.86 1.91 2.10; H9 1.34 2.76 2.29; Ir(s) 0.94 1.64 -0.05; O(l) 2.03 4.34 1.86; F(l) 4.06 -0.67 3.30; F(l) -2.36 2.63 3.19"}, "notes": ["Some of the clean face's values are from a cell of another width."], "run_times": ["a search for a fragment's layers with the learned potential PET-MAD (234 atoms): 5,997 s on 16 vCPUs (AMD EPYC).", "anneals by molecular dynamics, and relaxations with a learned potential, and not DFT (192 atoms): 169 s on one shared H100.", "relaxations with a learned potential, and not DFT, 2 runs (192 to 201 atoms): 3 s each on one shared H100.", "rev-vdW-DF2 relaxation of a slab in our DFT code, 6 runs (192 to 201 atoms): 476 to 1,041 s each on 16 vCPUs (AMD EPYC, Intel Xeon).", "a run of our DFT code that needed more memory, 2 runs (192 atoms): 425 to 481 s each on 16 vCPUs (AMD EPYC).", "a run of our DFT code that needed more memory (192 atoms): 1,212 s on 32 vCPUs (AMD EPYC).", "rev-vdW-DF2 single point on a slab in our DFT code, with a search for lower electronic states (192 atoms): 1,584 s on 60 vCPUs (Intel Xeon).", "a search for a fragment's poses with the learned potential PET-MAD (159 atoms): 1,469 s on 16 vCPUs (Intel Xeon).", "a search for a fragment's poses among spectators with the learned potential PET-MAD (201 atoms): 1,674 s on 16 vCPUs (Intel Xeon).", "rev-vdW-DF2 single point on a slab in our DFT code, with a search for lower electronic states, 2 runs (192 to 201 atoms): 918 to 1,171 s each on 32 vCPUs (AMD EPYC).", "r²SCAN+rVV10 single point on a slab in our DFT code, with a search for lower electronic states (192 atoms): 1,039 s on 16 vCPUs (AMD EPYC).", "optB88-vdW single point on a slab in our DFT code, with a search for lower electronic states (192 atoms): 357 s on 16 vCPUs (AMD EPYC).", "RPBE single point on a slab in our DFT code, with a search for lower electronic states (192 atoms): 304 s on 16 vCPUs (AMD EPYC).", "rev-vdW-DF2 single point on a slab in our DFT code, with a search for lower electronic states (192 atoms): 203 s on 16 vCPUs (AMD EPYC).", "rev-vdW-DF2 force constants of an adsorbate by finite differences in our DFT code, 2 runs (201 atoms): 1,307 to 6,320 s each on 16 vCPUs (AMD EPYC, Intel Xeon).", "r²SCAN+rVV10 single point on a slab in our DFT code, with a search for lower electronic states (201 atoms): 569 s on 32 vCPUs (AMD EPYC).", "optB88-vdW single point on a slab in our DFT code, with a search for lower electronic states (201 atoms): 185 s on 32 vCPUs (AMD EPYC).", "RPBE single point on a slab in our DFT code, with a search for lower electronic states (201 atoms): 156 s on 32 vCPUs (AMD EPYC)."]}